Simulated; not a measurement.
{"formula": "BaPd4Au8", "space_group": "I4/mmm", "property": "relaxed structure and formation energy", "method": {"name": "r²SCAN", "program": "dft", "known_error": "On alloys and other crystals with few anions or none in our tests, it missed measured formation enthalpies by 0.05 eV per atom and volumes by 1.5% on average. Its competing phases and elements may have used any of our builds. Put on one zero, their energies agreed within 0.13 meV per atom in nine of ten, but about one magnetic run in fifty ended in another state."}, "notes": ["A learned potential took the relaxation's first steps, and DFT finished it. No distortion of lower symmetry was looked for, except any that an order of spins or orbitals brings, so the crystal may be unstable against one.", "The values with spin–orbit coupling rest on a further run, with no atom moved. All the others leave it out.", "The hull is built from a list of measured and predicted phases of these elements, in the same method. Most of those were relaxed by a learned potential and then loosely by DFT, which in a few left the potential's cell as it was.", "In our tests the cohesive energies of 22 transition metals missed by 0.4 eV per atom on average, and a compound carries its elements' errors in proportion.", "The states at the Fermi level are averaged over about 0.1 eV.", "A label such as Au1 counts that element's sites, in the structure's order.", "The formation energy is relative to bcc Ba, fcc Pd (ferromagnetic in r²SCAN, unlike the real metal; the moments lower that metal by about 10 meV per Pd atom) and fcc Au.", "Our list of phases has no other structure of this formula, so none was compared."], "values": {"formation_energy_eV_per_atom": -0.277, "energy_above_hull_meV_per_atom": 31, "cohesive_energy_eV_per_atom": 3.8, "band_gap_eV": 0.0, "states_at_fermi_level_per_eV_per_atom": 0.35, "unenhanced_sommerfeld_coefficient_mJ_per_K2_per_mol_of_atoms": 0.82, "density_g_per_cm3": 14.6, "volume_Å3_per_atom": 18.72, "magnetic_order": "none", "formation_energy_with_spin_orbit_eV_per_atom": -0.272, "band_gap_with_spin_orbit_eV": 0.0, "states_at_fermi_level_with_spin_orbit_per_eV_per_atom": 0.37, "dimensions_of_bonding": 3, "is_polar": false, "nearest_neighbours_Å": {"Pd–Au": 2.73, "Ba–Au": 3.23}, "neighbours": {"Ba": "12 Au (4 at 3.23 and 8 at 3.50 Å) and 8 Pd at 3.58 Å", "Pd": "8 Au (4 at 2.73 and 4 at 2.86 Å), 2 Pd at 2.79 Å and 2 Ba at 3.58 Å [icosahedron]", "Au1": "4 Pd at 2.86 Å, 9 Au (5 at 2.88 to 3.01 and 4 at 3.46 Å) and 1 Ba at 3.23 Å", "Au2": "4 Pd at 2.73 Å, 6 Au (2 at 2.94, 2 at 2.97 and 2 at 3.01 Å) and 2 Ba at 3.50 Å [distorted icosahedron]"}, "lowest_mixture_of_other_formulas": [{"formula": "Pd3Au8", "space_group": "C2/m", "share_of_atoms": 0.462, "formation_energy_eV_per_atom": -0.099, "structure_is_from": "Alexandria"}, {"formula": "BaPd2Au3", "space_group": "P6/mmm", "share_of_atoms": 0.462, "formation_energy_eV_per_atom": -0.552, "structure_is_from": "Alexandria"}, {"formula": "Pd4Au7", "space_group": "P-1", "share_of_atoms": 0.077, "formation_energy_eV_per_atom": -0.107, "structure_is_by_analogy": true}], "energy_above_that_mixture_meV_per_atom": 31}, "structure": {"cell": {"a": 9.331, "c": 5.589}, "sites": [["Ba", "2a", 0, 0, 0], ["Pd", "8f", 0.25, 0.25, 0.25], ["Au", "8i", 0.3457, 0, 0], ["Au", "8j", 0.2748, 0.5, 0]], "relaxed_in": "r²SCAN", "before_relaxation": {"source": "a calculated one from the Alexandria database", "space_group": "I4/mmm", "cell": {"a": 9.428, "c": 5.641}, "sites": [["Ba", "2a", 0, 0, 0], ["Pd", "8f", 0.25, 0.25, 0.25], ["Au", "8i", 0.3461, 0, 0], ["Au", "8j", 0.2753, 0.5, 0]]}}, "notes_on_the_results": {"notes": ["The relaxed crystal is itself among the listed phases, one from Alexandria.", "No lower state came from starting with parallel spins."]}, "run_times": {"relaxation_and_ground_state": ["The learned potential PET-MAD, first guess at the structure, which DFT may not use (13 atoms): 14 s on 4 vCPUs (Intel Xeon).", "r²SCAN single point, 5 runs (13 atoms): from 10 s (45 k-points, spin-polarised) to 24 s (360 k-points) on 4 vCPUs, summing to 81 s.", "r²SCAN relaxation (13 atoms, 160 k-points, 5 steps): 7 s on 16 vCPUs (AMD EPYC).", "r²SCAN relaxation (13 atoms, 360 k-points, 5 steps): 31 s on 4 vCPUs (AMD EPYC 9R45).", "r²SCAN single point with band energies (13 atoms, 180 k-points, bands at 94 k-points): 46 s on 4 vCPUs (Intel Xeon 6975P-C).", "r²SCAN single point with density of states (13 atoms, 6×6×6 k-mesh, 12×12×12 k-mesh for the density of states): 15 s on 4 vCPUs (AMD EPYC 9R45).", "r²SCAN+SOC single point with density of states (13 atoms, 6×6×6 k-mesh, 12×12×12 k-mesh for the density of states): 5.4 min on 16 vCPUs (Intel Xeon).", "Together these used 1.7 vCPU-hours."]}}